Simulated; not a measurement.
{"formula": "YMnCoC2", "space_group": "I-4m2", "property": "electric field gradients and quadrupole couplings", "method": {"name": "r²SCAN", "program": "dft", "known_error": "In our tests on 74 crystals, none a known magnet or with a U, 83 quadrupole couplings lay typically 10% from the measured ones, but small ones can be far off, and in four salts with nearly degenerate d orbitals Fe's Mössbauer splittings were mostly 1.6 to 3 times too large."}, "notes": ["The gradients are for atoms at rest. Vzz is the tensor's principal value of largest size. A coupling is the size of eQVzz/h, for the isotope's tabulated quadrupole moment Q (Stone, IAEA, INDC(NDS)-0833, 2021).", "The gradients are those of the magnetic state, whose order, uneven filling of the orbitals or slight distortion can give a site a gradient or an asymmetry that the structure's symmetry forbids. Where it makes a site's atoms differ, the largest is given. An NQR line leaves out the hyperfine field of that order, which would split it.", "The remaining notes are on the crystal's structure and ground state.", "r²SCAN puts the magnetic metals Cr, Fe and Co too low in energy beside many of their compounds, so one that has been made can seem unstable, most of all where that element is among its competing phases.", "r²SCAN can give a metal moments that are too large, or that the real one lacks, and can choose the wrong order."], "caution": "Some of these results are doubtful; see the notes after them.", "values": {"sites": {"Y": {"Vzz_1e21_V_per_m2": -6.32, "asymmetry": 0.0}, "Mn": {"Vzz_1e21_V_per_m2": 5.03, "asymmetry": 0.0, "isotope": "55Mn", "quadrupole_coupling_size_MHz": 40.1, "highest_NQR_line_MHz": 12.0}, "Co": {"Vzz_1e21_V_per_m2": 3.11, "asymmetry": 0.0, "Vzz_axis": "along c", "isotope": "59Co", "quadrupole_coupling_size_MHz": 31.6, "highest_NQR_line_MHz": 6.78}, "C": {"Vzz_1e21_V_per_m2": 1.31, "asymmetry": 0.91}}}, "structure": {"cell": {"a": 3.431, "c": 9.714}, "sites": [["Y", "2a", 0, 0, 0], ["Mn", "2c", 0, 0.5, 0.25], ["Co", "2d", 0, 0.5, 0.75], ["C", "4e", 0, 0, 0.3426]], "relaxed_in": "r²SCAN", "starting_structure": "a guess, made by putting other elements into a known structure and scaling its cell"}, "ground_state": {"method": "r²SCAN", "program": "dft", "energy_above_hull_meV_per_atom": 202, "magnetic_order": "antiferromagnetic"}, "notes_on_the_results": {"notes": ["By Löwdin's projections, Co's d orbitals hold 7.81 electrons, and dxy + dx²−y² − (dxz + dyz)/2 − dz² is −0.20, with z along the axis of Vzz. These counts move charge from anions to cations, so they compare only between sites with like neighbours, and to about 0.03 electron. A positive imbalance makes Vzz more positive, but uneven p orbitals, which aren't counted, often outweigh it.", "At Y, Mn and C, a coarser mesh of k-points may change the gradient by up to a quarter, or by 0.04 × 10²¹ V/m² where it is small.", "Where the asymmetry is near 1, Vzz's sign and axis say little."]}, "run_times": {"this_property": ["r²SCAN single point with electric field gradients, 2 runs (10 atoms, spin-polarised): 88 s (1,600 k-points) and 2.5 min (3,468 k-points) on 16 vCPUs (AMD EPYC).", "r²SCAN single point (10 atoms, 800 k-points, spin-polarised): 2.5 min on 4 vCPUs (AMD EPYC).", "Together these used 73 vCPU-minutes."]}}